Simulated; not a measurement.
{"material": "amorphous Al₅₁Hf₄₉ oxide", "family": "amorphous high-κ oxides", "design": {"base": "Al", "second": "Hf", "second_percent": 49, "third": null, "third_percent": 0, "fourth": null, "fourth_percent": 0, "nitrogen": 0}, "nominal_atomic_percent": {"Al": 18.58, "Hf": 17.85, "O": 63.57}, "method": "One cell of this glass, which learned potentials quenched from the melt and DFT then relaxed. One cell's values scatter about the glass's. Springs kept the hot anions from pairing. So fast a quench leaves more disorder than a real glass has, and the composition may really crystallise or unmix. VASP then calculated the cells in r²SCAN+rVV10 at one k-point, without spin. A learned potential proposes how the ions follow a strain or a field, and directions in which it slides are pinned. That can leave one cell's modulus a fifth too high. The moduli are Voigt's averages, an upper bound. Neighbours are counted within 1.32 times the cation's usual distance to its three nearest anions, and their means are over the cations. The mean bond length averages each kind of bond's median. The formation energy is from the elements' crystals and molecules, with no correction. The electrons' responses are plain r²SCAN's. The spectrum is of independent electrons on a finer mesh, with the empty bands raised by HSE06's shift. Tauc's line is fitted where α is 30,000 to 200,000 per cm, and no gap is given where it ends well below the cells' lowest transitions. The index is at 633 nm, from ε∞ in a finite field, with that spectrum's dispersion.", "check_against_measurements": {"summary": "Against measurements on dense films and bulk glasses of oxides and oxynitrides, this method's mean error, and its root-mean-square error in a change, were: density 1% low and 5% (45 cases); Young's modulus 18% low and 21% (29 cases); index 1% high and 3% (34 cases); dielectric constant κ 3% low and 37% (76 cases); Tauc gap 13% low and 23% (31 cases, and 1 with no value). Over amorphous materials of all sorts, they were 1% high and 2% for 50 bond lengths, and 1% high and 13% for 53 coordination numbers. No formation energy or thermal conductivity was compared.", "properties": {"density": {"bar": "met", "least_change_taken_as_resolved": "12%"}, "Young's modulus": {"bar": "missed, with an error in a change of 21% (23% among films), against a bar of 11% and 64% for predicting no change", "least_change_taken_as_resolved": "26%"}, "refractive index": {"bar": "missed, with an error in a change of 4.1% among films, against a bar of 3.5% and 19% for predicting no change", "least_change_taken_as_resolved": "7%"}, "dielectric constant κ": {"bar": "missed, with an error in a change of 37% (45% among films), against a bar of 15% and 90% for predicting no change", "least_change_taken_as_resolved": "57%"}, "Tauc gap": {"bar": "missed, with an error in a change of 23%, against a bar of 9% and 39% for predicting no change", "least_change_taken_as_resolved": "26%"}, "mean bond length": {"bar": "missed, with an error in a change of 2.7% among films, against a bar of 2% and 22% for predicting no change", "least_change_taken_as_resolved": "4%"}, "mean coordination number": {"bar": "missed, with an error in a change of 13% (15% among films), against a bar of 10% and 69% for predicting no change", "least_change_taken_as_resolved": "17%"}}}, "atoms_in_the_cell": {"Al": 18, "Hf": 18, "O": 63}, "density_g_per_cm3": 6.677, "youngs_modulus_gpa": 146.803, "mean_coordination": 5.361, "mean_bond_length_angstrom": 1.967, "formation_energy_ev_per_atom": -3.49, "static_dielectric_constant": 13.306, "refractive_index": 1.897, "tauc_gap_ev": 5.794, "bulk_modulus_gpa": 135.322, "shear_modulus_gpa": 55.641, "electronic_dielectric_constant": 3.517, "hse06_gap_between_levels_at_gamma_ev": 5.639, "failures": [], "structure_from_the_learned_potential": {"cubic_cell_side_angstrom": 10.554, "positions_angstrom": {"Al": [[7.665, 9.551, 5.332], [10.269, 0.89, 6.289], [1.678, 2.795, 4.88], [5.992, 4.711, 10.325], [3.322, 5.852, 1.158], [0.18, 8.448, 5.358], [6.24, 4.045, 5.018], [6.093, 5.96, 2.337], [3.286, 3.983, 9.267], [0.758, 0.526, 3.634], [2.156, 5.109, 6.808], [5.169, 5.761, 7.429], [8.275, 7.358, 1.833], [7.824, 6.479, 8.579], [4.435, 2.213, 4.811], [10.149, 10.079, 1.468], [3.107, 7.887, 6.205], [3.315, 5.201, 3.864]], "Hf": [[3.712, 9.624, 0.328], [8.93, 4.316, 0.773], [5.432, 9.212, 7.875], [9.836, 4.244, 6.791], [0.522, 5.934, 9.834], [1.023, 9.183, 8.364], [8.82, 2.305, 3.799], [3.238, 2.311, 1.856], [6.147, 1.781, 9.771], [3.063, 0.953, 7.636], [5.386, 8.369, 3.787], [8.379, 9.704, 9.646], [0.666, 1.821, 9.645], [2.417, 8.236, 2.881], [8.011, 6.381, 5.134], [7.414, 1.717, 6.889], [0.256, 5.635, 3.275], [6.096, 0.556, 2.272]], "O": [[6.765, 9.963, 3.772], [10.26, 3.516, 9.982], [3.525, 4.219, 2.103], [2.053, 1.705, 3.41], [1.703, 4.297, 3.974], [2.326, 10.344, 9.546], [3.661, 4.844, 7.767], [7.181, 3.424, 0.217], [0.811, 7.601, 3.97], [5.112, 8.994, 9.812], [3.055, 1.825, 5.808], [4.731, 3.455, 10.041], [9.756, 0.689, 2.746], [1.33, 8.06, 6.694], [4.41, 3.969, 4.614], [4.586, 1.539, 3.241], [0.814, 7.831, 9.746], [2.218, 6.223, 2.594], [7.178, 2.089, 2.83], [10.102, 0.253, 10.41], [2.401, 2.573, 8.749], [8.645, 0.575, 5.476], [7.344, 8.202, 8.672], [8.556, 5.876, 7.095], [8.156, 3.392, 5.481], [8.997, 6.758, 3.294], [10.471, 5.727, 1.24], [3.471, 8.603, 4.606], [1.2, 9.78, 2.28], [4.602, 6.486, 3.345], [9.678, 9.478, 8.117], [6.517, 10.245, 6.536], [4.591, 7.428, 7.222], [6.896, 5.101, 3.718], [3.398, 9.54, 7.166], [6.234, 5.372, 6.14], [4.559, 1.055, 0.721], [7.586, 5.812, 1.165], [0.981, 0.679, 7.607], [3.037, 7.79, 0.937], [4.362, 9.508, 2.332], [2.452, 5.19, 10.268], [9.501, 2.238, 7.368], [6.63, 7.912, 5.281], [7.539, 0.621, 8.675], [9.942, 5.324, 5.117], [9.042, 5.821, 9.652], [6.653, 2.937, 8.205], [6.236, 5.696, 8.871], [5.09, 5.755, 0.862], [9.005, 8.313, 5.496], [4.873, 0.76, 8.434], [0.106, 1.983, 4.873], [7.095, 0.318, 0.521], [0.582, 10.15, 5.147], [2.847, 6.143, 5.566], [1.676, 1.963, 0.721], [0.753, 5.463, 7.876], [9.553, 3.784, 2.656], [9.019, 8.749, 1.027], [5.965, 2.295, 5.568], [6.616, 7.702, 2.346], [1.263, 3.662, 6.387]]}}, "structure_relaxed_by_dft": {"cubic_cell_side_angstrom": 10.539, "positions_angstrom": {"Al": [[7.652, 9.523, 5.324], [10.244, 0.871, 6.293], [1.669, 2.793, 4.884], [6.002, 4.707, 10.317], [3.32, 5.857, 1.162], [0.179, 8.423, 5.348], [6.232, 4.034, 5.008], [6.074, 5.951, 2.332], [3.281, 3.982, 9.264], [0.758, 0.528, 3.633], [2.145, 5.108, 6.796], [5.158, 5.746, 7.421], [8.264, 7.333, 1.817], [7.814, 6.469, 8.568], [4.42, 2.211, 4.798], [10.131, 10.063, 1.465], [3.103, 7.876, 6.203], [3.303, 5.194, 3.863]], "Hf": [[3.697, 9.624, 0.333], [8.924, 4.299, 0.765], [5.439, 9.191, 7.874], [9.817, 4.233, 6.79], [0.528, 5.937, 9.822], [1.047, 9.177, 8.333], [8.811, 2.306, 3.797], [3.24, 2.317, 1.851], [6.145, 1.779, 9.757], [3.068, 0.958, 7.626], [5.379, 8.358, 3.79], [8.382, 9.7, 9.627], [0.675, 1.814, 9.617], [2.422, 8.22, 2.878], [8.001, 6.361, 5.127], [7.389, 1.704, 6.876], [0.25, 5.626, 3.263], [6.092, 0.55, 2.269]], "O": [[6.766, 9.939, 3.761], [10.261, 3.519, 9.958], [3.521, 4.219, 2.105], [2.052, 1.71, 3.406], [1.692, 4.294, 3.981], [2.319, 10.355, 9.531], [3.648, 4.84, 7.762], [7.178, 3.402, 0.209], [0.813, 7.586, 3.961], [5.106, 8.992, 9.811], [3.045, 1.83, 5.8], [4.726, 3.449, 10.04], [9.739, 0.687, 2.743], [1.322, 8.025, 6.678], [4.401, 3.966, 4.611], [4.584, 1.542, 3.226], [0.831, 7.838, 9.728], [2.204, 6.212, 2.584], [7.165, 2.092, 2.83], [10.082, 0.263, 10.396], [2.408, 2.57, 8.74], [8.625, 0.562, 5.47], [7.341, 8.194, 8.647], [8.549, 5.873, 7.087], [8.135, 3.387, 5.473], [8.978, 6.741, 3.284], [10.441, 5.733, 1.236], [3.47, 8.596, 4.612], [1.203, 9.769, 2.274], [4.578, 6.486, 3.326], [9.678, 9.502, 8.083], [6.491, 10.228, 6.509], [4.579, 7.414, 7.222], [6.872, 5.094, 3.706], [3.358, 9.511, 7.187], [6.228, 5.361, 6.133], [4.565, 1.051, 0.713], [7.569, 5.792, 1.146], [0.984, 0.691, 7.597], [3.048, 7.776, 0.936], [4.357, 9.497, 2.335], [2.443, 5.186, 10.262], [9.474, 2.224, 7.358], [6.611, 7.898, 5.293], [7.499, 0.6, 8.651], [9.918, 5.297, 5.105], [9.033, 5.805, 9.633], [6.629, 2.938, 8.185], [6.23, 5.689, 8.858], [5.081, 5.745, 0.856], [8.99, 8.294, 5.48], [4.873, 0.752, 8.411], [0.103, 1.971, 4.875], [7.111, 0.333, 0.523], [0.574, 10.127, 5.142], [2.848, 6.135, 5.554], [1.679, 1.955, 0.72], [0.752, 5.471, 7.866], [9.551, 3.77, 2.646], [9.009, 8.729, 1.017], [5.952, 2.286, 5.551], [6.611, 7.684, 2.348], [1.251, 3.654, 6.394]]}}, "run_times": ["melt and quench on the learned potential PET-MAD-S 1.6 (with VASP's single points, to correct its pressure), 4 runs (96 to 99 atoms): 5,983 to 6,423 s each on 4 vCPUs (AMD EPYC).", "r²SCAN+rVV10 relaxation in VASP, 6 runs (96 to 99 atoms): 186 to 414 s each on 16 vCPUs (AMD EPYC, Intel Xeon).", "r²SCAN response to a field in VASP, 4 runs (96 to 99 atoms): 713 to 1,411 s each on 16 vCPUs (AMD EPYC, Intel Xeon).", "r²SCAN+rVV10 force constants in VASP, 4 runs (96 to 99 atoms): 509 to 709 s each on 16 vCPUs (AMD EPYC, Intel Xeon).", "r²SCAN+rVV10 elastic constants in VASP, 6 runs (96 to 99 atoms): 682 to 1,381 s each on 16 vCPUs (AMD EPYC, Intel Xeon).", "HSE06 levels in VASP, 4 runs (96 to 99 atoms): 112 to 274 s each on 16 vCPUs (AMD EPYC, Intel Xeon).", "r²SCAN optical spectrum in VASP, 4 runs (96 to 99 atoms): 355 to 711 s each on 16 vCPUs (AMD EPYC, Intel Xeon).", "melt and quench on the learned potential PET-MAD-S 1.6, 2 runs (96 atoms): 3,528 to 3,591 s each on 4 vCPUs (Intel Xeon)."]}